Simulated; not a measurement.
{"formula": "Ni2RhPt", "space_group": "I4/mmm", "property": "optical response and colour of a metal", "method": {"name": "r²SCAN", "program": "dft", "known_error": "In our tests on 21 metals, its reflectance near 633 nm missed the measured one by 4 percentage points in the median, but by 19 to 28 in copper, TiN and AuAl₂, and in an earlier test by 38 in VN."}, "notes": ["The spectrum is that of independent particles, without local fields or spin–orbit coupling. The free electrons' damping isn't calculated, but taken as 0.1 eV. The transitions between bands are smeared by 0.1 eV, and their lifetimes, which would smooth peaks and dips, are left out.", "A reflectance is a flat surface's at normal incidence, and the colour is that of its mirror reflection in daylight. They and ε are means over polarisations. The film is free-standing and has that mean ε, and the sunlight is AM1.5G. The sphere is far smaller than the wavelength, and a value for a range is a mean over photon energy.", "These are the figures of the magnetic order that is given, and can change much with that order. The plasma energy and colour can be far off if the moments are false.", "The lowest plasmon is taken as the first energy at which ε₁ rises through zero with an ε₂ under 2, or under 5 if that zero is sharp.", "The remaining notes are on the crystal's structure and ground state.", "The magnetic orders were compared without spin–orbit coupling, which is strong on Rh, and can change which is lowest.", "r²SCAN can give a metal moments that are too large, or that the real one lacks, and can choose the wrong order."], "values": {"unscreened_plasma_energy_of_free_electrons_eV": 6.74, "least_unscreened_plasma_energy_over_polarisations_eV": 6.32, "polarisation_of_plasmon_and_onset": "none, as they are those of the mean ε", "lowest_plasmon_eV": null, "interband_onset_eV": null, "reflectance_percent": {"450 nm": 69, "550 nm": 71, "633 nm": 73, "650 nm": 73}, "permittivity_at_633_nm": {"ε1": -19, "ε2": 27}, "interband_ε2": {"0.5 eV": 84, "0.75 eV": 55, "1 eV": 44, "1.25 eV": 42, "1.5 eV": 36, "2 eV": 25, "3 eV": 12, "5 eV": 4.9}, "plasmonic_quality_−ε1/ε2_at_633_nm": 0.7, "colour_CIELAB": {"L*": 88, "a*": 1, "b*": 2, "C*": 2}, "sunlight_absorbed_by_an_opaque_piece_percent": 25, "daylight_through_a_10_nm_film_percent": 17, "width_of_hyperbolic_range_eV": 0.0, "absorption_of_a_small_sphere_in_water_um2_per_um3": {"400 to 700 nm": 12, "700 to 1350 nm": 2.8}, "mean_interband_ε2_from_800_to_2500_nm": 49}, "structure": {"cell": {"a": 3.773, "c": 7.177}, "sites": [["Ni", "4d", 0, 0.5, 0.25], ["Rh", "2a", 0, 0, 0], ["Pt", "2b", 0, 0, 0.5]], "relaxed_in": "r²SCAN", "starting_structure": "a calculated one from the Alexandria database"}, "ground_state": {"method": "r²SCAN", "program": "dft", "energy_above_hull_meV_per_atom": 23, "magnetic_order": "ferromagnetic"}, "notes_on_the_results": {"notes": ["The free electrons' plasma energy is 6.74 eV (6.9 across c and 6.3 along c). The mean ε₁ first rises through zero at 7.93 eV, but with an ε₂ of 2.6 that is too damped to count as a plasmon. With such a loss a zero counts only if its width is under a fifth of its energy, and this one's width is 3.11 eV. The mean ε has no plasmon up to 24 eV.", "The mean ε₂ of the transitions between bands is already over 1 at 0.3 eV, the lowest energy that is looked at, so no onset is given.", "The absorption of a small sphere of it in water has no strong, clear peak between 0.5 and 5 eV, but rises to 108 μm² per μm³ by 5 eV. The sphere's plasmon needs ε₁ near −3.5 and a small ε₂.", "From 7.79 eV to 7.98 eV, ε₁ is negative for one polarisation and positive for another. But to count as hyperbolic it has to be larger in size than ε₂ in both, and no such range is 0.05 eV wide. Within that stretch it comes nearest at 7.90 eV, where ε is −0.16 + 2.5i across c and 0.17 + 2.7i along c."]}, "run_times": {"this_property": ["r²SCAN single point with independent-particle optics (4 atoms, 4,500 k-points, 2,250-point k-mesh for the optics, 76 bands, k·p interpolation between the k-points, spin-polarised): 2.4 min on 4 vCPUs (Intel Xeon)."]}}